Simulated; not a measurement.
{"what": "The passage of one Al atom through monolayer 1H-WSe₂ with no defect, at 2% biaxial tension.", "series": ["Metals through monolayer 1H-WSe₂ with no defect, at 2% biaxial tension (the metal changes)", "Al through monolayer 1H-WSe₂ with no defect, under biaxial tension (the strain changes)"], "method": "Plane-wave PAW DFT in our DFT code, with a smooth cutoff about 450 eV, Gaussian smearing of 0.01 eV, a dipole correction and a search for lower electronic states at each minimum and top. Structures, and every value that names no other method, are from r²SCAN+rVV10 on Γ alone, at its own lattice constant. The values of HSE06+rVV10, rev-vdW-DF2, RPBE are single points at those structures, and not their own minima or saddles. HSE06's rVV10 has our DFT code's own fitted damping. RPBE has no dispersion. Each value under energies includes the change that r²SCAN+rVV10 gave on a Γ-centred 3×3 k-mesh. The periodic cell is neutral, with one guest, and the sheet free-standing, with no substrate, metal film or field. Energies are static, with no zero-point or thermal terms, and with collinear spin and no spin–orbit coupling.", "search": "The learned potential PET-MAD-S 1.6 proposed the structures: it dropped the atom on up to ten spots of each face (or of one, where they're alike) and put it at 16 random places in the sheet, all within 2.5 Å of the cell's middle, and relaxed 4 ways through, of which 2 had their minima relaxed in DFT. The minima and tops given here were then relaxed in r²SCAN+rVV10, with every atom free and the cell fixed, the tops by a climbing elastic band. The atom was also dropped on any of the usual sites that those lacked in r²SCAN+rVV10 itself. The path is the lowest over all those hops, which may be joined through copies by symmetry. Hops that looked far lower than the highest weren't climbed. No path was tried on which the atom stays behind in place of one of the sheet's, so a lower route may exist.", "lab_check": "The barriers are unchecked, as we found no measured one for a metal's passage through a known opening. Against related measurements, mostly on supported sheets or bulk crystals, r²SCAN+rVV10 missed two of our marks. Taking a top under the free atom's energy plus 0.3 eV as passable, it gave 4 of 5 reported outcomes (3 of them inferred with DFT's help), but not the only one that was blocked, Au at bilayer silica. For K on graphene it gave a binding 46% (0.46 eV) stronger, and a height just over 7% lower, than those on graphite, against marks of 25% and 7%. It met our marks on 6 bond lengths in graphene's holes (1.2% off on average; 4 are EXAFS fits of N-doped carbon powders) and on adatoms' sites and magnetism (5 of 6 right, but not Co's site).", "known_errors": "The search can miss a lower path or minimum. A second one, with other random starts and twice the effort, moved 5 of 58 random cases' barriers by over 0.1 eV: one down by 0.4 eV (53%), and four up by 8 to 14%. Another learned potential led DFT to a barrier over 0.1 eV lower in 2 of 27 (by 4 to 5%), and to such a deeper minimum in 1 of 28 (by 7% of its binding). Cells about twice as large moved 10 barriers by 0.05 eV on average (1.5% of their mean, but 45% of the smallest), and their binding energies by up to 7%, though the cases that depend most on the k-mesh weren't among them. In 4 cases VASP, on the same structures, differed by up to 0.02 eV in the barrier (at most 8%) and up to 0.13 eV in the binding energy (29% of that one).", "definitions": "A minimum counts if the guest has pulled none of the sheet's atoms from its place, or else only where no other was found. A landing is the lowest such one that an atom dropped from that side relaxed into, which can lie within the sheet, or at which the proposed paths stopped at over 2.2 Å from the middle on that side, if the way from there has the same top. A barrier is the path's top over that landing, so it leaves out the energy to get away again afterwards. The binding energy is the free atom's and the empty sheet's, less that of the deepest minimum that counts, which needn't lie on the path. A height is over the sheet's middle plane, as that lies about the atom. The solid metal is fcc Al.", "doubts": ["Some of these results are doubtful; see the notes after them."], "empty_sheet": {"cell": "W27Se54", "unstrained_lattice_constant_A": 3.299, "faces_are_alike": true, "widest_straight_channel_radius_to_the_nuclei_A": 1.94, "cell_moment_muB": {"r²SCAN+rVV10": 0.0, "HSE06+rVV10": 0.0, "rev-vdW-DF2": 0.0, "RPBE": 0.0}, "highest_filled_and_lowest_empty_level_from_the_upper_vacuum_eV": {"r²SCAN+rVV10": [-5.44, -3.98], "HSE06+rVV10": [-5.65, -3.86]}}, "free_atom_moment_muB": {"r²SCAN+rVV10": 1.0, "HSE06+rVV10": 1.0, "rev-vdW-DF2": 1.0, "RPBE": 1.0}, "energies": {"barrier_from_above_eV": {"r²SCAN+rVV10": 1.72, "HSE06+rVV10": 1.75, "rev-vdW-DF2": 1.87, "RPBE": 1.77}, "binding_energy_eV": {"r²SCAN+rVV10": 1.22, "HSE06+rVV10": 1.33, "rev-vdW-DF2": 1.15, "RPBE": 0.64}, "top_over_the_free_atom_eV": {"r²SCAN+rVV10": 0.5, "HSE06+rVV10": 0.42, "rev-vdW-DF2": 0.72, "RPBE": 1.13}, "deepest_minimum_over_the_solid_metal_eV": {"r²SCAN+rVV10": 2.51}, "top_over_the_solid_metal_eV": {"r²SCAN+rVV10": 4.23}}, "agreement": {"barrier_from_above": "The 4 functionals span 0.15 eV (9% of r²SCAN+rVV10's value), and agree on the sign.", "binding_energy": "The 4 functionals span 0.69 eV (57% of r²SCAN+rVV10's value), and agree on the sign.", "top_over_the_free_atom": "The 4 functionals span 0.71 eV (142% of r²SCAN+rVV10's value), and agree on the sign."}, "rates": {"about": "log₁₀ of the passages a second of an atom at the upper landing, by Arrhenius's law with an assumed, and not calculated, attempt frequency of 10¹³ per second. It leaves out getting away on the far side, and the atom's leaving by easier ways.", "at_100_C": {"r²SCAN+rVV10": -10.2, "HSE06+rVV10": -10.6, "rev-vdW-DF2": -12.3, "RPBE": -10.9, "spread_in_decades": 2.0}, "at_400_C": {"r²SCAN+rVV10": 0.1, "HSE06+rVV10": -0.1, "rev-vdW-DF2": -1.0, "RPBE": -0.3, "spread_in_decades": 1.1}}, "landing_from_above": {"height_A": 3.41, "nearest_neighbours_A": {"Se": [2.7, 2.7, 2.7]}, "guest_hirshfeld_moment_muB": 0.01, "guest_bader_charge_e": 0.89, "largest_move_of_a_sheet_atom_A": 0.07, "cell_moment_muB": {"r²SCAN+rVV10": 1.0, "HSE06+rVV10": 1.0, "rev-vdW-DF2": 1.0, "RPBE": 1.0}, "about_the_moments": "On the finer k-mesh r²SCAN+rVV10 gives the cell 0.56 μB, so these moments, and the splitting of any levels, come partly from the coarser one.", "highest_filled_and_lowest_empty_level_from_the_upper_vacuum_eV": {"r²SCAN+rVV10": [-3.93, -3.85], "HSE06+rVV10": [-3.98, -3.72]}}, "top_of_the_path": {"height_A": 1.75, "nearest_neighbours_A": {"Se": [2.23, 2.4, 2.54], "W": [2.51, 2.82]}, "guest_hirshfeld_moment_muB": 0.19, "guest_bader_charge_e": 1.9, "sheet_bonds_opened": ["Se–W from 2.54 to 3.96 Å"], "largest_move_of_a_sheet_atom_A": 1.13, "cell_moment_muB": {"r²SCAN+rVV10": 1.0, "HSE06+rVV10": 1.0, "rev-vdW-DF2": 1.0, "RPBE": 1.0}, "highest_filled_and_lowest_empty_level_from_the_upper_vacuum_eV": {"r²SCAN+rVV10": [-4.29, -4.13], "HSE06+rVV10": [-4.49, -3.93]}, "energy_of_bending_the_sheet_alone_eV": 3.69}, "path": {"about": "From above to below, in r²SCAN+rVV10, without the finer mesh. Energies count from the landing from above, and the images' include the smearing's entropy.", "steps": [{"minimum_eV": 0.0, "height_A": 3.41, "nearest_neighbours_A": {"Se": [2.7, 2.7, 2.7]}}, {"hop": "climbed", "top_eV": 1.85, "images_height_A": [3.41, 3.03, 2.39, 2.19, 1.75, 1.12, 0.85, 0.49, -0.0], "images_eV": [0.0, 0.86, 1.43, 1.62, 1.85, 1.62, 1.74, 1.2, 0.75], "images_cell_moment_muB": [1.0, 1.0, 1.0, 1.0, 1.0, 1.0, 1.0, 1.0, 1.0], "its_dips_relaxed": [{"minimum_eV": 1.54, "height_A": 1.27, "nearest_neighbours_A": {"Se": [2.24, 2.44, 2.52], "W": [2.4, 2.64, 2.94]}}]}, {"minimum_eV": 0.75, "height_A": -0.0, "nearest_neighbours_A": {"Se": [2.36, 2.36], "W": [2.45, 2.67, 2.98]}}, {"hop": "a copy of another by symmetry", "top_eV": 1.85, "images_height_A": [0.0, -0.49, -0.85, -1.12, -1.75, -2.19, -2.39, -3.03, -3.41], "images_eV": [0.75, 1.2, 1.74, 1.62, 1.85, 1.62, 1.43, 0.86, 0.0], "images_cell_moment_muB": [1.0, 1.0, 1.0, 1.0, 1.0, 1.0, 1.0, 1.0, 1.0], "its_dips_relaxed": [{"minimum_eV": 1.54, "height_A": -1.27, "nearest_neighbours_A": {"Se": [2.24, 2.44, 2.52], "W": [2.4, 2.64, 2.94]}}]}, {"minimum_eV": 0.0, "height_A": -3.41, "nearest_neighbours_A": {"Se": [2.7, 2.7, 2.7]}}], "higher_paths_tops_eV": [2.73]}, "structures": {"about": "Cartesian positions in Å, from r²SCAN+rVV10, of the guest and of 24 of the sheet's atoms about its way.", "cell": [[15.143, 8.743, 0.0], [-15.143, 8.743, 0.0], [0.0, 0.0, 17.0]], "empty": ["W 5.05 -0.97 0.00", "W 3.37 1.94 0.00", "W 0.00 1.94 0.00", "Se 1.68 0.97 1.64", "Se 1.68 0.97 -1.64", "Se 0.00 3.89 1.64", "Se 0.00 3.89 -1.64", "Se -1.68 -4.86 1.64", "Se -1.68 -4.86 -1.64", "W 0.00 -3.89 0.00", "Se 1.68 -4.86 1.64", "Se 1.68 -4.86 -1.64", "W -1.68 -0.97 0.00", "Se 0.00 -1.94 1.64", "Se 0.00 -1.94 -1.64", "W 3.36 -3.89 0.00", "W 1.68 -0.97 0.00", "Se 3.37 -1.94 1.64", "Se 3.37 -1.94 -1.64", "Se -3.37 -1.94 1.64", "Se -3.37 -1.94 -1.64", "W -3.37 1.94 0.00", "Se -1.68 0.97 1.64", "Se -1.68 0.97 -1.64"], "landing_from_above": ["Al 1.68 -0.97 3.46", "W 5.07 -0.94 0.01", "W 3.40 1.95 0.01", "W -0.03 1.95 0.01", "Se 1.68 1.04 1.66", "Se 1.68 0.96 -1.59", "Se -0.01 3.90 1.64", "Se -0.01 3.88 -1.64", "Se -1.69 -4.88 1.64", "Se -1.67 -4.86 -1.64", "W 0.01 -3.92 0.01", "Se 1.68 -4.89 1.66", "Se 1.68 -4.87 -1.64", "W -1.71 -0.94 0.01", "Se -0.06 -1.98 1.66", "Se 0.01 -1.94 -1.59", "W 3.35 -3.92 0.01", "W 1.68 -0.97 0.06", "Se 3.42 -1.98 1.66", "Se 3.36 -1.94 -1.59", "Se -3.39 -1.94 1.64", "Se -3.36 -1.93 -1.64", "W -3.38 1.95 0.00", "Se -1.71 0.99 1.66", "Se -1.69 0.98 -1.64"], "top_of_the_path": ["Al 0.37 -0.59 1.93", "W 5.09 -0.97 -0.06", "W 3.46 2.06 -0.12", "W 0.11 2.00 0.05", "Se 1.91 1.24 1.70", "Se 1.72 1.12 -1.72", "Se 0.04 3.96 1.64", "Se 0.00 3.88 -1.64", "Se -1.84 -5.06 1.69", "Se -1.67 -4.85 -1.57", "W -0.07 -3.99 0.21", "Se 1.71 -4.90 1.74", "Se 1.61 -4.80 -1.54", "W -1.83 -1.11 0.25", "Se -0.67 -2.52 2.35", "Se 0.03 -1.93 -1.28", "W 3.34 -3.86 0.06", "W 1.92 -0.72 -0.04", "Se 3.41 -1.87 1.65", "Se 3.38 -1.97 -1.67", "Se -3.61 -2.03 1.75", "Se -3.35 -1.96 -1.58", "W -3.33 1.93 0.07", "Se -1.62 0.98 1.83", "Se -1.62 0.84 -1.45"]}, "notes_on_the_results": {"doubts": ["The program couldn't confirm that the top is a first-order saddle."]}, "run_times": ["relaxation with r²SCAN+rVV10 in our DFT code (3 atoms): 8 s on 8 vCPUs (AMD EPYC).", "starting structures, relaxed by the learned potential PET-MAD-S 1.6 (81 atoms): 60 s on 4 vCPUs (AMD EPYC).", "r²SCAN+rVV10 relaxations in our DFT code, with searches for lower electronic states, 9 runs (81 to 82 atoms): 164 to 1,058 s each on 16 vCPUs (AMD EPYC, Intel Xeon).", "a search for resting places and paths, by the learned potential PET-MAD-S 1.6 (82 atoms): 383 s on 8 vCPUs (Intel Xeon).", "r²SCAN+rVV10 climbing elastic band in our DFT code, with a search for lower electronic states at its top, 2 runs (82 atoms): 5,304 to 6,387 s each on 16 vCPUs (AMD EPYC, Intel Xeon).", "single points in our DFT code, with searches for lower electronic states, by r²SCAN+rVV10, rev-vdW-DF2, RPBE, 4 runs (1 to 82 atoms): 148 to 4,086 s each on 16 vCPUs (AMD EPYC, Intel Xeon).", "HSE06+rVV10 single point in our DFT code, started from r²SCAN+rVV10's, with searches for lower electronic states, 2 runs (82 atoms): 58 to 85 s each on one H100.", "single points in our DFT code, with searches for lower electronic states, by r²SCAN+rVV10 (81 atoms): 419 s on 16 vCPUs (Intel Xeon).", "HSE06+rVV10 single point in our DFT code, started from r²SCAN+rVV10's, with searches for lower electronic states, 2 runs (1 to 81 atoms): 21 to 38 s each on one H200.", "r²SCAN+rVV10 relaxation of the solid metal in our DFT code (1 atoms): 6 s on 8 vCPUs (AMD EPYC)."]}